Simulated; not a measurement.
{"formula": "MnSe", "space_group": "Fm-3m", "property": "Bader charges", "method": {"name": "r²SCAN, with Bader's analysis of the density", "program": "our DFT code", "known_error": "In our tests on over 100 crystals, our DFT code's and VASP's mean charges of an element differed by 0.01 e in the median, and by about 0.3 e at most, in perchlorates, where our DFT code's match a calculation with all the electrons."}, "notes": ["A Bader charge is not an oxidation state: in a salt it's usually smaller, and in an alloy it also counts how the atoms share the space.", "Our own script averages the atoms' charges, and gives any maximum of the density on a bond between two like atoms of a non-metal or metalloid to those atoms.", "The remaining notes are on the crystal's structure and ground state.", "A real form can lie above another if it is made at high pressure or temperature. DFT can also misrank two forms, as r²SCAN puts rutile above anatase, and hcp Co above bcc.", "The competing phase MnSe in space group F-43m has its ions in tetrahedra, and isn't the usual form, which is rock salt.", "r²SCAN can choose the wrong magnetic order, or give one to a crystal that really has none."], "caution": "The crystal's structure or ground state is in some doubt; see the notes after the results.", "values": {"mean_charges_e": {"Mn": 1.19, "Se": -1.19}, "mean_basin_volumes_Å3": {"Mn": 12.3, "Se": 27.5}}, "structure": {"cell": {"a": 5.423}, "sites": [["Mn", "4a", 0, 0, 0], ["Se", "4b", 0.5, 0.5, 0.5]], "relaxed_in": "r²SCAN", "starting_structure": "a measured one from the Crystallography Open Database"}, "ground_state": {"method": "r²SCAN", "program": "our DFT code", "energy_above_hull_meV_per_atom": 40, "magnetic_order": "antiferromagnetic"}, "notes_on_the_results": {"notes": ["The remaining notes are on the crystal's structure and ground state.", "The crystal lies 40 meV per atom above another structure of this formula, a measured one (COD 1010117) in space group F-43m.", "Without a U, the gap in r²SCAN of a compound with moments on an open d shell can be several times too narrow."]}, "run_times": {"this_property": ["Our DFT code, r²SCAN single point with Bader charges (4 atoms, 500 k-points, spin-polarised): 10 s on 4 vCPUs (AMD EPYC)."]}}